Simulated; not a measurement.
{"material": "amorphous La₀.₆Ta₀.₄O₁.₉ on monolayer MoS₂", "family": "amorphous insulators on monolayer channels", "design": {"channel": "MoS2", "host": "La", "guest": "Ta", "share": 0.4, "nitrogen": 0}, "what": "one periodic stack of amorphous La₀.₆Ta₀.₄O₁.₉ and monolayer MoS₂, with two interfaces", "formula": "La22Mo12Ta14H8O72S24", "method": "A stack is periodic, with one perfect trigonal prismatic sheet of 12 formula units between the two faces of a film of the insulator. The film was melted and quenched alone by the learned potential PET-MAD, with every mass set to 25 u, and four hydrogens on each face, which extra anions balance (two H₂O in an oxide). Restraints kept it within 21 Å, the anions apart, and each hydrogen on an anion near its face. That potential, with D3's dispersion, laid the sheet on the film and set the stack's height. Then r²SCAN+rVV10 relaxed its atoms for up to about eight steps at Γ, and r²SCAN at one other k-point lined up the sheet and the film's middle by the potentials at their atoms. The insulator's edges are medians over 6 cells of the glass alone, which PET-MAD quenched and r²SCAN relaxed. They are from PBE0 with 1/ε∞ of exact exchange, in one snapshot of PET-MAD's zero-point and 300 K vibrations. The sheet is cut from the 2H crystal, as r²SCAN+rVV10 relaxes that. Its edges are the free sheet's in HSE06, each moved as spin–orbit coupling moves r²SCAN's. The code is our DFT code, but for the crystal, the spin–orbit shifts and the glass's ε∞, which are VASP's.", "check_against_measurements": {"summary": "This method failed its check, against 20 barriers for holes by photoemission on MoS₂ and WS₂ of one or more layers. A change of insulator was 1.31 eV off (root mean square), where 0.5 was allowed and predicting no change gives 1.28. The values were 1.0 eV off, and the worst, one each of TiO₂ and ZnO, 2.5 eV. Three changes of channel on silica were 0.95 eV off, against 0.57. Six conduction edges by internal photoemission were from 0.4 eV too low to 1.4 eV too high. These figures are from before hydrogen was tethered to the anions in the melt. The channel's gap, which the barrier for electrons subtracts, is unchecked, as are the density, the permittivity and the bonds.", "properties": {}}, "caveats": ["The barriers rest on the dipoles of the film's faces, which the potential and the assumed amount of hydrogen set, and the standard errors leave that out. The potential feels no long-range field, and nothing keeps a film unpolarised. So a stack's barriers are for the film's middle, between faces whose own can differ by 2 eV. An insulator that is grown on a sheet may meet it quite differently, and its screening of the sheet's gap isn't included.", "A stack has a gap if r²SCAN gives it over 0.3 eV at its one k-point. The others are averaged in, and the mean is unsound if they are the majority.", "By our own rule, a cell is partly crystallised if its cations' strongest Bragg peak is over half a perfect crystal's. Glassy ones have 0.15 to 0.4 of it, and some lie between.", "The hybrid's gaps of these glasses can miss those of real films by about 2 eV either way. Silica's is 9.9 eV against a measured 8.9 (Afanas'ev and Stesmans, 2000).", "The quick quench leaves defects in some films, such as molecules of water, or silicon with under four anions."], "this_stack": {"electron_barrier_ev": 2.827, "hole_barrier_ev": 0.958, "r2scan_gap_at_one_k_point_ev": 1.909}, "mean_of_all_stacks": {"electron_barrier_ev": 3.2, "hole_barrier_ev": 0.585, "percent_with_a_gap": 100.0}, "partly_crystallised": false, "strongest_bragg_peak_of_the_cations": 0.36, "closest_pair_across_without_hydrogen": {"atoms": "S–O", "angstrom": 2.82}, "hydrogens_on_no_anion": 0, "oxygens_with_two_or_more_hydrogens": 0, "quench_ps": 15.6, "structure_from_learned_potential": {"lattice_angstrom": [[11.0, 0.0, 0.0], [-5.5, 9.526, 0.0], [0.0, 0.0, 24.515]], "sites_fractional": [["Mo", 0.1565, 0.6487, 0.0659], ["S", 0.8225, 0.316, 0.0021], ["S", 0.8211, 0.3147, 0.1291], ["Mo", 0.3239, 0.9839, 0.0648], ["S", 0.9898, 0.6487, 0.0024], ["S", 0.9911, 0.6503, 0.1289], ["Mo", 0.1559, 0.1505, 0.0648], ["S", 0.8227, 0.8155, 0.0017], ["S", 0.8226, 0.8181, 0.1283], ["Mo", 0.324, 0.4823, 0.0662], ["S", 0.989, 0.1501, 0.0014], ["S", 0.9876, 0.1471, 0.1282], ["Mo", 0.491, 0.8162, 0.065], ["S", 0.1556, 0.4801, 0.0042], ["S", 0.1563, 0.482, 0.1294], ["Mo", 0.4886, 0.3153, 0.0651], ["S", 0.1543, 0.9814, 0.0023], ["S", 0.1584, 0.9857, 0.1276], ["Mo", 0.6554, 0.6494, 0.0653], ["S", 0.3235, 0.3169, 0.0019], ["S", 0.3226, 0.3152, 0.1291], ["Mo", 0.822, 0.9829, 0.0644], ["S", 0.4887, 0.6483, 0.002], ["S", 0.4902, 0.6509, 0.129], ["Mo", 0.6555, 0.1489, 0.065], ["S", 0.3229, 0.8153, 0.0023], ["S", 0.3245, 0.8175, 0.1283], ["Mo", 0.8222, 0.4819, 0.0657], ["S", 0.4898, 0.15, 0.0013], ["S", 0.4894, 0.1494, 0.1284], ["Mo", 0.989, 0.8161, 0.0655], ["S", 0.656, 0.4823, 0.0021], ["S", 0.6538, 0.4819, 0.1287], ["Mo", 0.9876, 0.3141, 0.066], ["S", 0.6558, 0.983, 0.0013], ["S", 0.6561, 0.9831, 0.1282], ["O", 0.4951, 0.8845, 0.7159], ["La", 0.4793, 0.4218, 0.8017], ["O", 0.7958, 0.7981, 0.4448], ["O", 0.0993, 0.0885, 0.4664], ["La", 0.5135, 0.1201, 0.7553], ["O", 0.6621, 0.0633, 0.6251], ["O", 0.9125, 0.1033, 0.6962], ["O", 0.7143, 0.3268, 0.338], ["O", 0.0327, 0.4715, 0.7359], ["La", 0.2169, 0.7733, 0.5049], ["La", 0.8883, 0.7856, 0.7977], ["O", 0.9281, 0.3355, 0.8295], ["O", 0.7802, 0.327, 0.5761], ["La", 0.7212, 0.8977, 0.6614], ["Ta", 0.4996, 0.7964, 0.784], ["O", 0.1049, 0.3688, 0.4315], ["Ta", 0.0107, 0.1714, 0.4038], ["La", 0.7031, 0.1129, 0.5299], ["O", 0.3659, 0.434, 0.3057], ["O", 0.5756, 0.4886, 0.3965], ["O", 0.4517, 0.7348, 0.6213], ["La", 0.1578, 0.1208, 0.6928], ["Ta", 0.1887, 0.0961, 0.8367], ["Ta", 0.2999, 0.8003, 0.3678], ["O", 0.9743, 0.9895, 0.8696], ["O", 0.2721, 0.2707, 0.6026], ["O", 0.4427, 0.2258, 0.2922], ["O", 0.3184, 0.0184, 0.6923], ["Ta", 0.4278, 0.3412, 0.5567], ["O", 0.4243, 0.8216, 0.4242], ["O", 0.794, 0.3261, 0.4691], ["O", 0.1653, 0.8509, 0.3268], ["Ta", 0.6737, 0.5948, 0.4553], ["O", 0.4709, 0.208, 0.4102], ["La", 0.4187, 0.9405, 0.6305], ["La", 0.9219, 0.9691, 0.5289], ["O", 0.249, 0.9687, 0.438], ["O", 0.5393, 0.6554, 0.4712], ["O", 0.7944, 0.4483, 0.699], ["La", 0.8716, 0.1065, 0.791], ["O", 0.6564, 0.3485, 0.8011], ["O", 0.0432, 0.0397, 0.7752], ["O", 0.9234, 0.2282, 0.3542], ["O", 0.2872, 0.7155, 0.7926], ["O", 0.7634, 0.2151, 0.743], ["O", 0.6683, 0.6553, 0.6655], ["O", 0.8477, 0.0747, 0.4494], ["O", 0.8733, 0.6718, 0.3418], ["O", 0.0306, 0.8231, 0.5365], ["O", 0.0242, 0.541, 0.5251], ["O", 0.1421, 0.8788, 0.8103], ["O", 0.6828, 0.8581, 0.5519], ["La", 0.1363, 0.7269, 0.7299], ["O", 0.3395, 0.35, 0.4857], ["O", 0.2376, 0.2377, 0.3872], ["O", 0.6339, 0.4639, 0.5138], ["O", 0.6055, 0.7124, 0.3397], ["O", 0.9682, 0.7696, 0.6946], ["O", 0.8538, 0.5962, 0.4546], ["O", 0.5042, 0.9612, 0.8216], ["O", 0.8325, 0.5911, 0.597], ["O", 0.1372, 0.4374, 0.6251], ["O", 0.518, 0.4, 0.7098], ["O", 0.2298, 0.2847, 0.8489], ["O", 0.024, 0.5651, 0.2891], ["O", 0.8205, 0.6326, 0.2382], ["Ta", 0.8457, 0.4069, 0.7795], ["O", 0.2058, 0.6056, 0.8887], ["O", 0.6789, 0.621, 0.8421], ["Ta", 0.9981, 0.7139, 0.285], ["La", 0.3463, 0.5041, 0.4011], ["Ta", 0.2986, 0.1609, 0.4511], ["O", 0.3021, 0.6175, 0.511], ["La", 0.6581, 0.8839, 0.3926], ["La", 0.285, 0.851, 0.8721], ["Ta", 0.4841, 0.7197, 0.5457], ["O", 0.9599, 0.9303, 0.62], ["O", 0.2225, 0.3345, 0.7313], ["La", 0.9392, 0.4416, 0.3826], ["La", 0.0115, 0.8369, 0.4118], ["O", 0.4812, 0.9884, 0.3395], ["Ta", 0.533, 0.1813, 0.3437], ["O", 0.7023, 0.8692, 0.7725], ["O", 0.4558, 0.5302, 0.5713], ["O", 0.4999, 0.7201, 0.8602], ["O", 0.5574, 0.345, 0.6098], ["O", 0.9324, 0.6025, 0.7952], ["La", 0.3525, 0.5031, 0.6675], ["Ta", 0.6707, 0.4875, 0.6613], ["O", 0.4565, 0.8873, 0.5372], ["La", 0.9039, 0.296, 0.6558], ["La", 0.1352, 0.3827, 0.5373], ["La", 0.1793, 0.4625, 0.808], ["La", 0.618, 0.5344, 0.3023], ["La", 0.1899, 0.1457, 0.2901], ["O", 0.1592, 0.77, 0.6218], ["Ta", 0.8311, 0.4633, 0.522], ["O", 0.2725, 0.0545, 0.893], ["O", 0.3836, 0.1611, 0.5222], ["O", 0.1074, 0.2469, 0.2425], ["O", 0.3004, 0.6549, 0.3354], ["Ta", 0.9881, 0.7707, 0.6148], ["O", 0.9933, 0.0179, 0.3592], ["O", 0.058, 0.8958, 0.2421], ["O", 0.3426, 0.1708, 0.787], ["O", 0.1346, 0.6885, 0.4127], ["O", 0.4365, 0.6054, 0.7584], ["O", 0.9261, 0.1751, 0.5613], ["H", 0.0599, 0.2947, 0.2298], ["H", 0.998, 0.8888, 0.2121], ["H", 0.8159, 0.6049, 0.2005], ["H", 0.326, 0.4784, 0.2838], ["H", 0.4258, 0.6813, 0.8871], ["H", 0.6325, 0.6687, 0.8582], ["H", 0.9599, 0.9771, 0.9084], ["H", 0.1638, 0.5574, 0.9224]]}, "structure_after_r2scan": {"lattice_angstrom": [[11.0, 0.0, 0.0], [-5.5, 9.526, 0.0], [0.0, 0.0, 24.515]], "sites_fractional": [["Mo", 0.1311, 0.5871, 0.0609], ["S", 0.7976, 0.2537, 0.9971], ["S", 0.7974, 0.2541, 0.1248], ["Mo", 0.2981, 0.9214, 0.061], ["S", 0.9642, 0.5867, 0.9969], ["S", 0.9642, 0.5871, 0.1244], ["Mo", 0.131, 0.0871, 0.0604], ["S", 0.7978, 0.7538, 0.9961], ["S", 0.7968, 0.7556, 0.1232], ["Mo", 0.2974, 0.42, 0.0613], ["S", 0.9651, 0.089, 0.9969], ["S", 0.9634, 0.0858, 0.1241], ["Mo", 0.4653, 0.7543, 0.0609], ["S", 0.1307, 0.4193, 0.9977], ["S", 0.131, 0.421, 0.125], ["Mo", 0.4637, 0.2536, 0.0603], ["S", 0.1294, 0.9186, 0.9973], ["S", 0.131, 0.9202, 0.1237], ["Mo", 0.6307, 0.5873, 0.06], ["S", 0.2973, 0.2541, 0.9968], ["S", 0.2974, 0.2527, 0.1246], ["Mo", 0.7975, 0.9211, 0.0597], ["S", 0.4631, 0.5866, 0.9969], ["S", 0.4652, 0.5873, 0.1246], ["Mo", 0.631, 0.0873, 0.061], ["S", 0.2991, 0.7556, 0.9982], ["S", 0.2982, 0.7543, 0.1248], ["Mo", 0.7974, 0.4202, 0.0606], ["S", 0.4649, 0.0871, 0.9968], ["S", 0.4643, 0.0879, 0.1247], ["Mo", 0.9635, 0.7533, 0.0606], ["S", 0.6309, 0.4202, 0.9966], ["S", 0.6303, 0.4208, 0.1241], ["Mo", 0.9642, 0.2541, 0.0613], ["S", 0.6303, 0.9212, 0.9966], ["S", 0.6321, 0.9208, 0.1244], ["O", 0.5006, 0.897, 0.717], ["La", 0.4875, 0.4345, 0.8045], ["O", 0.8045, 0.8189, 0.4474], ["O", 0.1111, 0.1124, 0.4679], ["La", 0.529, 0.1436, 0.754], ["O", 0.6699, 0.0868, 0.6281], ["O", 0.9254, 0.1229, 0.6975], ["O", 0.7264, 0.3133, 0.3421], ["O", 0.0463, 0.4925, 0.7381], ["La", 0.2262, 0.7931, 0.5052], ["La", 0.8925, 0.8004, 0.7967], ["O", 0.9411, 0.3564, 0.8326], ["O", 0.7934, 0.3506, 0.5782], ["La", 0.7298, 0.9201, 0.6632], ["Ta", 0.5112, 0.8182, 0.7858], ["O", 0.1128, 0.3899, 0.4379], ["Ta", 0.0308, 0.1968, 0.405], ["La", 0.7145, 0.1365, 0.5328], ["O", 0.3593, 0.4557, 0.3049], ["O", 0.5822, 0.5097, 0.3966], ["O", 0.4641, 0.7569, 0.6228], ["La", 0.1643, 0.1355, 0.6917], ["Ta", 0.1957, 0.1052, 0.8388], ["Ta", 0.2962, 0.8106, 0.3662], ["O", 0.9762, 0.9952, 0.869], ["O", 0.2851, 0.2916, 0.6052], ["O", 0.4586, 0.2621, 0.2947], ["O", 0.3267, 0.0371, 0.6935], ["Ta", 0.4403, 0.3631, 0.5589], ["O", 0.4176, 0.822, 0.4229], ["O", 0.8016, 0.3449, 0.471], ["O", 0.1634, 0.8658, 0.3272], ["Ta", 0.684, 0.614, 0.4556], ["O", 0.4826, 0.2305, 0.4116], ["La", 0.4263, 0.9574, 0.6314], ["La", 0.9318, 0.9903, 0.53], ["O", 0.2597, 0.9914, 0.4394], ["O", 0.55, 0.6793, 0.4717], ["O", 0.8066, 0.4686, 0.7017], ["La", 0.8903, 0.1294, 0.7925], ["O", 0.6706, 0.3694, 0.8037], ["O", 0.0559, 0.055, 0.776], ["O", 0.9874, 0.2757, 0.3471], ["O", 0.2981, 0.7351, 0.794], ["O", 0.7795, 0.2367, 0.7452], ["O", 0.6792, 0.6771, 0.6704], ["O", 0.8575, 0.1025, 0.4453], ["O", 0.8662, 0.705, 0.3415], ["O", 0.037, 0.8412, 0.5359], ["O", 0.0335, 0.5623, 0.526], ["O", 0.1553, 0.8973, 0.8117], ["O", 0.693, 0.8812, 0.5523], ["La", 0.1495, 0.7512, 0.7315], ["O", 0.3519, 0.3728, 0.4878], ["O", 0.252, 0.2651, 0.3897], ["O", 0.6453, 0.4887, 0.5156], ["O", 0.5915, 0.7301, 0.3428], ["O", 0.9798, 0.7914, 0.6949], ["O", 0.8612, 0.6136, 0.4536], ["O", 0.5158, 0.9855, 0.821], ["O", 0.8421, 0.6119, 0.599], ["O", 0.1523, 0.4604, 0.6284], ["O", 0.5316, 0.4181, 0.7128], ["O", 0.2298, 0.2923, 0.8503], ["O", 0.0106, 0.5844, 0.2912], ["O", 0.816, 0.6474, 0.2365], ["Ta", 0.8593, 0.4273, 0.7823], ["O", 0.2056, 0.6161, 0.8905], ["O", 0.6816, 0.6434, 0.8443], ["Ta", 0.9915, 0.7374, 0.2862], ["La", 0.3541, 0.5314, 0.4066], ["Ta", 0.3129, 0.1843, 0.4531], ["O", 0.3129, 0.6373, 0.5118], ["La", 0.6574, 0.8969, 0.4007], ["La", 0.3002, 0.868, 0.8725], ["Ta", 0.4946, 0.7397, 0.5472], ["O", 0.9725, 0.9524, 0.6203], ["O", 0.235, 0.3512, 0.7332], ["La", 0.9536, 0.4578, 0.3834], ["La", 0.0205, 0.8597, 0.4134], ["O", 0.4689, 0.9992, 0.3396], ["Ta", 0.5371, 0.196, 0.3446], ["O", 0.7136, 0.8919, 0.7737], ["O", 0.4658, 0.5519, 0.5728], ["O", 0.5042, 0.7583, 0.8667], ["O", 0.5719, 0.3713, 0.6118], ["O", 0.9443, 0.6237, 0.7967], ["La", 0.3666, 0.5234, 0.6705], ["Ta", 0.685, 0.5109, 0.6641], ["O", 0.4675, 0.9078, 0.5372], ["La", 0.9173, 0.3187, 0.6582], ["La", 0.1481, 0.4043, 0.5402], ["La", 0.1917, 0.4817, 0.808], ["La", 0.6109, 0.559, 0.303], ["La", 0.1987, 0.1794, 0.2929], ["O", 0.1703, 0.7913, 0.6205], ["Ta", 0.8403, 0.4839, 0.5231], ["O", 0.2634, 0.0572, 0.8997], ["O", 0.3991, 0.1849, 0.5236], ["O", 0.1085, 0.2449, 0.228], ["O", 0.2826, 0.6565, 0.3353], ["Ta", 0.9992, 0.7916, 0.6148], ["O", 0.0121, 0.0415, 0.3606], ["O", 0.0569, 0.9234, 0.2444], ["O", 0.3608, 0.1842, 0.795], ["O", 0.1345, 0.7075, 0.4137], ["O", 0.4472, 0.6233, 0.7646], ["O", 0.9363, 0.1949, 0.5634], ["H", 0.0537, 0.2898, 0.2337], ["H", 0.9962, 0.9232, 0.216], ["H", 0.8165, 0.5946, 0.2052], ["H", 0.3215, 0.5131, 0.2917], ["H", 0.4243, 0.6899, 0.8873], ["H", 0.6368, 0.6935, 0.8596], ["H", 0.9606, 0.9821, 0.9077], ["H", 0.1394, 0.5568, 0.9177]]}, "definitions": "The barrier for holes is the channel's valence edge less the insulator's, and that for electrons is the insulator's conduction edge less the channel's. By our own rule, the glass's valence edge passes over one filled level for every 20 anions, which in oxides usually puts it 0.2 to 0.7 eV under the highest, and with nitrogen can put it further. Its conduction edge passes over up to as many empty levels that are spread over fewer than ten atoms.", "run_times": ["r²SCAN and HSE06 on the channel in our DFT code, 2 runs (3 to 12 atoms): 8 to 30 s each on 16 vCPUs (AMD EPYC, Intel Xeon).", "melt, quench and vibrations of the glass with PET-MAD, 6 runs (93 atoms): 707 to 1,874 s each on 4 vCPUs (AMD EPYC, Intel Xeon).", "r²SCAN relaxation of the glass in our DFT code, 6 runs (93 atoms): 169 to 746 s each on 16 vCPUs (AMD EPYC, Intel Xeon).", "levels of the glass in our DFT code, once with HSE06 and twice with dielectric-dependent PBE0, 6 runs (93 atoms): 213 to 417 s each on 16 vCPUs (AMD EPYC, Intel Xeon).", "melt and quench of the film with PET-MAD, 16 runs (116 atoms): 1,809 to 2,712 s each on 4 vCPUs (AMD EPYC).", "relaxation of the sheet on the film with PET-MAD and D3, 16 runs (152 atoms): 348 to 884 s each on 4 vCPUs (AMD EPYC).", "r²SCAN+rVV10 relaxation of the stack in our DFT code, 16 runs (152 atoms): 69 to 183 s each on 16 vCPUs (AMD EPYC, Intel Xeon)."]}